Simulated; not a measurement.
{"property": "binding energies and charge levels of a defect pair", "host": "monoclinic HfO₂", "formula": "HfO2", "space_group": "P2_1/c", "defect": "Al on a site of Hf next to an interstitial H", "symbol": "Al_Hf–H_i", "method": "The defects' values and the gaps are calculated by DFT, and not measured. The main ones are the hybrid HSE06's, with PBE0's and r²SCAN's beside them where those were obtained. The program is the DFT code, a plane-wave PAW code, at 420 eV, with one mean-value k-point in each supercell. In every functional the cell is held at r²SCAN's lattice, and the host's sites and the distances between them are r²SCAN's. At each charge r²SCAN relaxed many starts in the small cell (sites, bonds made or broken, spins and random moves), and the best of those in the main cell. HSE06 then relaxed the best few at the charges that might be stable, with further starts where a carrier might settle on one atom. PBE0, whose gap is wider, relaxed HSE06's lowest states again. Charged cells have Kumagai and Oba's correction (Phys. Rev. B 89, 195205), by our own code, with the static permittivity. Band edges are the perfect crystal's in the same functional, a hybrid's from a coarse mesh plus r²SCAN's change to a fine one, and they aren't shifted to the measured gap. As a check of the size, r²SCAN's lowest structures were relaxed again in the large cell. There is no spin–orbit coupling, dispersion term or vibrational energy. Each run's spin is collinear and fixed. Open shells with no net spin were tried only on dangling bonds in a covalent crystal, or where some moments had turned over by themselves. Holes on separate anions were mostly tried only with parallel spins, so their net spin is undecided.", "known_error": "Against 60 measured levels of pairs, most of them in Si and none a deep one in an oxide, this method's HSE06 missed by 0.09 eV on average and by at most 0.42, so close levels or spins may be in the wrong order, and 14 of the 60 came out metastable or at or beyond a band's edge. Against 18 measured binding energies HSE06 missed by 0.21 eV on average and by at most 0.74, nearly always binding too strongly. Other functionals' values weren't checked against measurements. Levels in wide-gap oxides and nitrides are probably less sure, since they move with the share of exact exchange. The large cell moved about 95% of r²SCAN's levels and bindings by 0.09 eV or less, though it tends to move a layered host's further. Searching 61 defects again, with three times the random moves, found a lower state in HSE06 for 5 of them, by 0.2 to 0.5 eV, and at 7 of 183 stable charges.", "definitions": "The two parts are nearest neighbours of their kinds of site, and an interstitial lies beside its partner or on an atom beside it. A binding energy is the separate parts' energy less the pair's, so it's positive where they attract. At a fixed charge the parts share it in the cheapest way that their counted states allow, which may leave a hole (h⁺) or an electron (e⁻) to the crystal. At a given Fermi level each has its own stable charge, and electrons come and go at that level. A neutral defect is the lowest of its neutral state and its charged ones with their carriers given to the crystal, at the band's edge or self-trapped. Each charge has the lowest sites, shape and spin that were found for it, so a level may join states on unlike sites. Levels are thermodynamic. Stable charges, structures and unlabelled values are HSE06's. A level at or just beyond an edge is of a localised state, and may lie inside the real gap, above all where HSE06's is too narrow. Another functional's values are for the same charges, from its own valence band, and may lie outside its own gap. They're left out where no such state was obtained in it, or its lowest isn't counted. A state isn't counted if a carrier has over 30% of its weight spread on the far half of the atoms, so shallow, hydrogen-like levels are missing, and such a donor or acceptor shows as charged across the gap. Nor is one in which the host breaks down at an extreme charge, by joining its anions with more holes than the parts bring or by further atoms leaving their sites, though most that have a milder charge's shape do count, as do most pairs with v_O at +2. Such states weren't searched in full. A state's energy is its cell's less the perfect cell's, with its electrons exchanged at the valence band's top and no reservoir for its atoms. Its nearest atoms are in Å from its middle. An atom's moment is the spin in its share of the cell, which can be a neighbour's dangling bond's. A small v is a vacancy.", "notes_with_values_in_HSE06_unless_they_name_another_method": ["Some of these results are doubtful; see the notes after them."], "band_gap_eV": {"HSE06": 5.69, "PBE0": 6.45, "r2SCAN": 4.59}, "binding_energies": {"at_fixed_charge": [{"reaction": "Al_Hf(0) + H_i(+1) → Al_Hf–H_i(+1)", "binding_eV": {"HSE06": 0.42, "PBE0": 0.41, "r2SCAN": 0.39, "r2SCAN_in_the_large_cell": 0.4}}, {"reaction": "Al_Hf(-1) + H_i(+1) → Al_Hf–H_i(0)", "binding_eV": {"HSE06": 0.79, "PBE0": 0.79, "r2SCAN": 0.75, "r2SCAN_in_the_large_cell": 0.75}}, {"reaction": "Al_Hf(-1) + H_i(-1) → Al_Hf–H_i(-2)", "binding_eV": {"HSE06": 0.03, "PBE0": 0.03, "r2SCAN": 0.03, "r2SCAN_in_the_large_cell": 0.05}}], "by_fermi_level_in_HSE06": [{"fermi_level": "the host's own trapped hole's", "reaction": "Al_Hf(+1) + H_i(+1) + e⁻ → Al_Hf–H_i(+1)", "doubt": "Undecided, since in HSE06 it would move by -0.6 eV with the rearranged states that aren't counted.", "binding_eV": {"HSE06": 0.04}}, {"fermi_level": "mid-gap", "reaction": "Al_Hf(-1) + H_i(+1) → Al_Hf–H_i(0)", "binding_eV": {"HSE06": 0.79}}, {"fermi_level": "the conduction band's bottom", "reaction": "Al_Hf(-1) + H_i(-1) → Al_Hf–H_i(-2)", "binding_eV": {"HSE06": 0.03}}], "between_neutral_defects_in_HSE06": {"binding_eV": {"HSE06": 5.39}, "with_their_carriers_in_the_crystal": []}}, "stable_charges_in_HSE06": [1, 0, -2], "charge_transition_levels": [{"transition": "(+1/0)", "above_valence_band_eV": {"HSE06": 0.47, "PBE0": 0.85, "r2SCAN": -0.17, "r2SCAN_in_the_large_cell": -0.16}, "below_conduction_band_in_HSE06_eV": 5.22}, {"transition": "(0/-2)", "above_valence_band_eV": {"HSE06": 4.43, "PBE0": 4.82, "r2SCAN": 3.61, "r2SCAN_in_the_large_cell": 3.59}, "below_conduction_band_in_HSE06_eV": 1.26}], "levels_of_metastable_charges_between": [{"transition": "(-1/-2)", "above_valence_band_eV": {"HSE06": 3.17}, "below_conduction_band_in_HSE06_eV": 2.52}], "parts_alone": {"Al_Hf": {"stable_charges_in_HSE06": [1, 0, -1], "charge_transition_levels": [{"transition": "(+1/0)", "above_valence_band_eV": {"HSE06": 0.48, "PBE0": 0.86}, "below_conduction_band_in_HSE06_eV": 5.21}, {"transition": "(0/-1)", "above_valence_band_eV": {"HSE06": 0.84, "PBE0": 1.22, "r2SCAN": 0.19, "r2SCAN_in_the_large_cell": 0.19}, "below_conduction_band_in_HSE06_eV": 4.85}]}, "H_i": {"stable_charges_in_HSE06": [1, -1], "charge_transition_levels": [{"transition": "(+1/-1)", "above_valence_band_eV": {"HSE06": 4.05, "PBE0": 4.44, "r2SCAN": 3.25, "r2SCAN_in_the_large_cell": 3.24}, "below_conduction_band_in_HSE06_eV": 1.63}], "levels_of_metastable_charges_between": [{"transition": "(+1/0)", "above_valence_band_eV": {"HSE06": 5.44, "r2SCAN": 4.51}, "below_conduction_band_in_HSE06_eV": 0.25}, {"transition": "(0/-1)", "above_valence_band_eV": {"HSE06": 2.67, "r2SCAN": 1.98}, "below_conduction_band_in_HSE06_eV": 3.02}]}}, "states": [{"method": "HSE06", "charge": 1, "stable_for_fermi_levels_eV": [0.0, 0.47], "net_spin_μB": 1, "structure": "One Al lies 0.43 Å from a 7-fold site of Hf, with 6 O at 1.87 to 2.17 Å and 1 H at 2.24 Å. One H lies between the sites, with 1 O at 0.97 Å. Those two atoms are 2.24 Å apart. Its largest moments, in μB, are 0.74 on O and 0.12 on O.", "energy_eV": {"HSE06": 15170.385}, "of_which_Kumagai_Oba_correction_eV": -0.116, "nearest_atoms": ["Al 0.80 -0.36 -0.69", "H -0.80 0.36 0.69", "O -0.31 1.15 0.41", "O -0.87 -1.21 -0.63", "O 1.82 -1.68 -1.57", "O 0.07 0.46 -2.24", "O 2.25 0.89 -1.17", "O 1.50 -1.26 0.94", "O -0.84 0.55 3.01", "O -3.16 0.92 1.31", "Hf -2.16 2.49 0.08", "Hf 0.34 2.07 2.36", "O -1.36 -2.02 1.98", "O -2.75 1.00 -1.30", "Hf -2.58 -0.56 2.75", "O 2.10 1.07 1.50"], "next_state_found": {"method": "HSE06", "higher_by_eV": {"HSE06": 0.09}, "net_spin_μB": 1, "structure": "One Al lies 0.40 Å from a 7-fold site of Hf, with 6 O at 1.83 to 2.16 Å. One H lies between the sites, with 1 O at 0.97 Å. Those two atoms are 2.46 Å apart. Its largest moments, in μB, are 0.76 on O."}}, {"method": "HSE06", "charge": 0, "stable_for_fermi_levels_eV": [0.47, 4.43], "net_spin_μB": 0, "structure": "One Al lies 0.42 Å from a 7-fold site of Hf, with 6 O at 1.87 to 2.18 Å and 1 H at 2.24 Å. One H lies between the sites, with 1 O at 0.97 Å. Those two atoms are 2.24 Å apart.", "energy_eV": {"HSE06": 15170.852}, "of_which_Kumagai_Oba_correction_eV": 0, "nearest_atoms": ["Al 0.83 -0.37 -0.66", "H -0.83 0.37 0.66", "O -0.33 1.15 0.39", "O -0.84 -1.21 -0.62", "O 1.86 -1.68 -1.56", "O 0.10 0.46 -2.22", "O 2.29 0.87 -1.19", "O 1.48 -1.42 0.96", "O -0.81 0.55 3.02", "O -3.13 0.92 1.32", "Hf -2.12 2.50 0.10", "Hf 0.44 2.03 2.35", "O -1.33 -2.02 1.99", "O -2.72 1.00 -1.29", "Hf -2.53 -0.56 2.76", "O 2.06 1.10 1.51"], "next_state_found": {"method": "HSE06", "higher_by_eV": {"HSE06": 0.11}, "net_spin_μB": 0, "structure": "One Al lies 0.39 Å from a 7-fold site of Hf, with 6 O at 1.84 to 2.17 Å. One H lies between the sites, with 1 O at 0.96 Å. Those two atoms are 2.44 Å apart."}}, {"method": "HSE06", "charge": -1, "stable_for_fermi_levels_eV": null, "net_spin_μB": 1, "structure": "One Al lies 0.38 Å from a 7-fold site of Hf, with 6 O at 1.87 to 2.12 Å and 1 H at 2.25 Å. One H lies between the sites, with 1 O at 0.97 Å. Those two atoms are 2.25 Å apart. Its largest moments, in μB, are 0.28 on Hf.", "energy_eV": {"HSE06": 15176.543}, "of_which_Kumagai_Oba_correction_eV": 0.269}, {"method": "HSE06", "charge": -2, "stable_for_fermi_levels_eV": [4.43, 5.69], "net_spin_μB": 0, "structure": "One H lies between the sites, with 3 Hf at 2.07 to 2.19 Å and 5 O at 2.11 to 2.44 Å. One Al lies on a 7-fold site of Hf, with 6 O at 1.84 to 2.24 Å. Those two atoms are 4.05 Å apart.", "energy_eV": {"HSE06": 15179.713}, "of_which_Kumagai_Oba_correction_eV": 0.763, "nearest_atoms": ["H 1.34 -1.31 -0.78", "Al -1.34 1.31 0.78", "O -2.84 2.36 0.65", "O 0.19 0.33 0.16", "O -2.26 -0.13 1.66", "O -1.94 0.62 -0.93", "Hf 1.47 -3.33 -1.16", "O -0.33 -2.46 -0.17", "Hf 0.99 -1.26 1.32", "O -0.54 2.59 2.29", "O 2.85 -2.14 -2.12", "Hf -0.67 -0.89 -1.55", "O -0.11 2.85 -0.27", "O 2.18 -2.89 0.73", "O 0.85 0.24 -2.61", "O 0.36 -2.41 -2.84", "O 3.18 0.57 -0.93", "O 0.13 0.05 2.77"], "next_state_found": {"method": "HSE06", "higher_by_eV": {"HSE06": 0.17}, "net_spin_μB": 0, "structure": "One H lies between the sites, with 2 Hf at 1.99 to 2.01 Å and 4 O at 2.15 to 2.26 Å. One Al lies on a 7-fold site of Hf, with 6 O at 1.85 to 2.24 Å. Those two atoms are 3.07 Å apart."}}], "search": {"charges_tried": [-4, -3, -2, -1, 0, 1, 2], "r2SCAN_relaxations_in_the_small_cell": 447, "r2SCAN_relaxations_in_the_main_cell": 39, "HSE06_relaxations": 28}, "host_crystal": {"lattice": "relaxed in r²SCAN", "primitive_cell_Å": ["5.1140 0.0000 -0.0063", "0.0000 5.1815 0.0000", "-0.8642 0.0000 5.2243"], "atoms_Å": ["Hf 0.8923 0.2168 1.5230", "Hf 3.3574 4.9648 3.6950", "Hf 3.7896 2.8075 1.0828", "Hf 0.4602 2.3740 4.1351", "O -0.1845 3.8465 2.7241", "O 4.4343 1.3350 2.4938", "O 4.0022 1.2557 5.1060", "O 0.2476 3.9258 0.1120", "O 1.6318 0.8613 3.4243", "O 2.6180 4.3202 1.7937", "O 2.1859 3.4521 4.4058", "O 2.0639 1.7294 0.8121"], "static_permittivity_in_r2SCAN_xx_yy_zz": [19.8, 18.3, 15.0], "supercells": {"small": {"atoms": 96, "nearest_image_Å": 10.6}, "main": {"atoms": 144, "nearest_image_Å": 12.4, "matrix": [[-1, 2, -1], [1, 2, 1], [2, -1, -1]], "k_point": [0.23, -0.23, -0.208]}, "large": {"atoms": 288, "nearest_image_Å": 15.9}}}, "notes_on_the_results": {"notes_with_values_in_HSE06_unless_they_name_another_method": ["Al_Hf–H_i(+2) has a state in which atoms of the host have joined or left their sites to take the further holes, which isn't counted. It would lie under the less positive charges for a Fermi level below 0.71 eV.", "Al_Hf(+1) has a state in which atoms of the host have joined or left their sites to take the further holes, which isn't counted. It would lie under the less positive charges for a Fermi level below 1.15 eV. The state that is given lies 0.98 eV above it.", "Al_Hf(+2) has a state in which atoms of the host have joined or left their sites to take the further holes, which isn't counted. It would lie under the less positive charges for a Fermi level below 0.94 eV.", "In HSE06 the host traps a hole by itself, 0.10 eV from the band's edge, so a further one that a defect holds no more than 0.05 eV deeper isn't counted."]}, "run_times": ["search of many r²SCAN relaxations, four at a time, in the small cell, 10 runs (96 to 97 atoms): 1,675 to 3,723 s each on 16 vCPUs (AMD EPYC).", "r²SCAN relaxation, in the main cell, 40 runs: 79 to 547 s each on 8 vCPUs (AMD EPYC).", "HSE06 band edges, in the primitive cell (12 atoms): 17 s on 32 vCPUs (AMD EPYC).", "r²SCAN band edges, in the primitive cell, 2 runs (12 atoms): 8 to 42 s each on 32 vCPUs (AMD EPYC).", "HSE06 relaxation, in the main cell, 29 runs: 7 to 36 s each on one H100.", "r²SCAN relaxation, in the large cell: 94 s on 32 vCPUs (AMD EPYC).", "r²SCAN relaxation, in the large cell, 4 runs: 7 to 15 s each on one H100.", "PBE0 relaxation, in the main cell, 5 runs: 6 to 12 s each on one H100.", "PBE0 band edges, in the primitive cell (12 atoms): 15 s on 32 vCPUs (AMD EPYC)."]}